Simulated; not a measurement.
{"formula": "Sc6Fe2In", "space_group": "Immm", "property": "plasma frequency and Fermi velocity", "method": {"name": "r²SCAN", "program": "The DFT code and BoltzTraP2 26.3.1", "known_error": "In our tests on 28 metals, its plasma frequencies missed the measured ones by 13% in the median and were mostly too high, most of all in the magnets Fe and FeSn, at 1.7 and 2.6 times the measured."}, "notes": ["BoltzTraP2 interpolated the bands from 677 irreducible k-points. The sums over the Fermi surface are at 300 K, without spin–orbit coupling. The plasma frequency is Drude's, unscreened. All electrons are taken to have one mean free path λ, which isn't calculated. Correlations that make electrons heavier are left out.", "These are the figures of the magnetic order that is given, and can change much with that order.", "The remaining notes are on the crystal's structure and ground state.", "r²SCAN puts the magnetic metals Cr, Fe and Co too low in energy beside many of their compounds, so one that has been made can seem unstable, most of all where that element is among its competing phases.", "r²SCAN can give a metal moments that are too large, or that the real one lacks, and can choose the wrong order."], "values": {"plasma_frequency_eV": 1.56, "rms_fermi_velocity_1e5_m_per_s": 1.56, "resistivity_times_mean_free_path_1e-16_ohm_m2": 36.4, "lowest_plasma_frequency_eV": 1.2, "highest_plasma_frequency_eV": 1.83, "resistivity_times_mean_free_path_along_best_axis_1e-16_ohm_m2": 28.4, "resistivity_times_mean_free_path_along_worst_axis_1e-16_ohm_m2": 61.9, "spin_polarisation_of_current_percent": 29}, "structure": {"cell": {"a": 8.944, "b": 8.924, "c": 9.482}, "sites": [["Sc", "8l", 0, 0.286, 0.239], ["Sc", "8m", 0.2046, 0, 0.1868], ["Sc", "8n", 0.2856, 0.3106, 0], ["Fe", "4g", 0, 0.1256, 0], ["Fe", "4i", 0, 0, 0.3847], ["In", "2b", 0, 0.5, 0.5], ["In", "2d", 0.5, 0, 0.5]], "relaxed_in": "r²SCAN", "starting_structure": "a calculated one from the Alexandria database"}, "ground_state": {"method": "r²SCAN", "program": "dft", "energy_above_hull_meV_per_atom": 56, "magnetic_order": "ferromagnetic"}, "notes_on_the_results": {"notes": ["The plasma frequency is 1.83 eV along a, 1.57 along c and 1.20 along b, with a root mean square of 1.56.", "The resistivity times λ is 28.4 × 10⁻¹⁶ Ω m² along a, 32.2 along c and 61.9 along b, with a harmonic mean of 36.4.", "The mean plasma frequency is 1.25 eV for the majority spin and 0.93 eV for the minority spin, which add in squares. In these sums the two spins have 0.39 and 0.42 states per eV and atom, with root-mean-square velocities of 1.80 and 1.29 × 10⁵ m/s. With one relaxation time, the current's spin polarisation is 29%, in favour of the majority spin."]}, "run_times": {"this_property": ["r²SCAN single point with band energies, 8 runs (18 atoms, 256 k-points, spin-polarised): from 36 s (bands at 102 k-points) to 2.8 min (bands at 338 k-points) on 16 vCPUs, summing to 13 min.", "BoltzTraP2, band interpolation and Boltzmann transport, 4 runs (18 atoms): from 7 s (20 bands, 102 irreducible k-points) to 14 s (20 bands, 677 irreducible k-points) on 4 vCPUs (AMD EPYC), summing to 41 s.", "Together these used 3.6 vCPU-hours."]}}